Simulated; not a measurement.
{"formula": "Tl3AsSe3", "space_group": "R3m", "property": "the gap in a hybrid made for molecules, with unscreened exchange at long range", "method": {"name": "a long-range corrected hybrid, starting from the crystal as relaxed in r²SCAN+rVV10", "program": "dft", "settings": {"hybrid": "CAM-B3LYP"}, "run_in": "CAM-B3LYP", "as_run": ["The DFT code calculated the crystal as relaxed in r²SCAN+rVV10, with no atom moved, in CAM-B3LYP, which has 19% exact exchange at short range and 65% at long range, with parameters fitted to molecules."], "in_general": "CAM-B3LYP (Yanai et al., 2004) and LC-ωPBE (Vydrov and Scuseria, 2006) lack a crystal's screening. Spin–orbit coupling and zero-point motion are left out. Allowing for those, in our tests CAM-B3LYP's gaps were 1 to 3 eV too wide in semiconductors and main-group oxides, and LC-ωPBE's 4 to 5, reaching 5 and 7 with partly filled d shells. CAM-B3LYP was within about 1 eV in alkali halides and alkaline-earth fluorides. The DFT code gives the levels and the moments. Our own scripts find the band edges, taking levels between the k-mesh's points from a like hybrid of shorter range.", "caveats": ["Spin–orbit coupling, which is left out, may narrow this gap. In our tests on 202 insulators with thallium, pooled over methods from PBE and r²SCAN to hybrids and G₀W₀, it took 0.15 eV off the gap in the median, and up to 1.0."]}, "notes": ["The DFT code calculated the crystal as relaxed in r²SCAN+rVV10, with no atom moved, in CAM-B3LYP, which has 19% exact exchange at short range and 65% at long range, with parameters fitted to molecules."], "values": {"band_gap_by_CAM-B3LYP_in_eV": 3.43}, "structure": {"cell": {"a": 9.901, "c": 7.114}, "sites": [["Tl", "9b", 0.1288, 0.8712, 0], ["As", "3a", 0, 0, 0.5906], ["Se", "9b", 0.1257, 0.8743, 0.4428]], "relaxed_in": "r²SCAN+rVV10", "starting_structure": "a calculated one from the Materials Project"}, "notes_on_the_results": {"notes": ["Band gap (CAM-B3LYP): 3.43 eV, direct, at the zone-boundary point k = (0, 1, 0.5). Spin–orbit coupling, which is left out, may narrow this gap. In our tests on 202 insulators with thallium, pooled over methods from PBE and r²SCAN to hybrids and G₀W₀, it took 0.15 eV off the gap in the median, and up to 1.0. r²SCAN+rVV10's own gap is 0.74 eV, and direct. Here k is in the reciprocal axes of the conventional cell."]}, "run_times": {"this_calculation": ["CAM-B3LYP single point (7 atoms, 100 k-points): 7.1 min on 16 vCPUs (AMD EPYC).", "The DFT code, double-range-separated hybrid single point with band energies (7 atoms, 100 k-points, bands at 2 k-points): 8.4 min on 16 vCPUs (AMD EPYC).", "Together these used 4.1 vCPU-hours."]}}